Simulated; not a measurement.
{"formula": "YFeO3", "space_group": "Pnma", "property": "magnetic ordering temperature, exchange couplings and magnons", "method": {"name": "r²SCAN linear response, with a classical Monte Carlo", "program": "The DFT code and UppASD 6.0.2", "known_error": "On insulators it came within a fifth of the measured ordering temperature for 10 of 16 in our first test, but within a quarter for only 3 of 11 in a second, where it gave 0.5 to 5 times the measured one."}, "notes": ["The spins are turned slightly, with all the electrons free to relax, and the energy is mapped on E = −Σ J e·e over pairs of unit vectors, so a positive J favours parallel spins.", "The magnons are from linear spin-wave theory without anisotropy.", "The response is on a k-mesh of 96 points, with 212 empty bands and a smearing of 0.05 eV.", "The response leaves out the U with which the crystal was relaxed.", "The Curie–Weiss temperature is much rougher than an ordering temperature, and can have the wrong sign where couplings compete.", "A coupling's neighbours are the number of such pairs that an atom of its first site has, on average.", "With the same couplings, quantum spins S would have mean-field and Curie–Weiss temperatures (S + 1)/S times as large as these classical ones.", "For Cr, Mn, Fe and Ni, r²SCAN's couplings are about 1.1 to 1.7 times too strong (judging by Alaei et al., arXiv:2504.15764). Classical spins order too low, which partly hides that in the temperature.", "The remaining notes are on the crystal's structure and ground state.", "In our tests on oxides, the gap in r²SCAN with a U missed measured ones by 0.5 eV on average, and was about as often too wide as too narrow.", "r²SCAN+U can choose the wrong magnetic order, or give one to a crystal that really has none."], "structure": {"cell": {"a": 5.601, "b": 7.629, "c": 5.285}, "sites": [["Y", "4c", 0.0687, 0.25, 0.4811], ["Fe", "4a", 0, 0, 0], ["O", "4c", 0.459, 0.25, 0.6127], ["O", "8d", 0.1958, 0.558, 0.6929]], "relaxed_in": "r²SCAN+U (U = 2.5 eV on Fe)", "starting_structure": "a measured one from the Crystallography Open Database"}, "values": {"neel_temperature_K": 610, "mean_field_temperature_K": 829, "curie_weiss_temperature_K": -773, "model_keeps_the_order": true, "magnon_bandwidth_meV": 95, "fastest_magnon_speed_km_per_s": 33, "mean_spins_with_what_they_induce_μB": {"Fe": 4.73}, "chief_couplings": [{"pair": "Fe–Fe", "distance_Å": 3.81, "neighbours": 2, "spins": "opposed", "J_meV": -31.6}, {"pair": "Fe–Fe", "distance_Å": 3.85, "neighbours": 4, "spins": "opposed", "J_meV": -35.4}, {"pair": "Fe–Fe", "distance_Å": 7.7, "neighbours": 4, "spins": "parallel", "J_meV": 1.3}]}, "measured": ["The measured magnetic order is antiferromagnetic, in a G-type pattern with slight canting (quoted by Hahn et al., arXiv:1309.3683, 2013).", "The measured Néel temperature is 640 K (quoted by Hahn et al., arXiv:1309.3683, 2013).", "A real order can be non-collinear, or repeat over a longer distance than any of the few arrangements that are calculated.", "Measured: Néel temperature 640 K.", "Measured: Néel temperature 643 K (orthorhombic distorted perovskite, canted antiferromagnet, printed as Curie temperature)."], "ground_state": {"method": "r²SCAN+U", "program": "dft", "energy_above_hull_meV_per_atom": 0, "magnetic_order": "antiferromagnetic"}, "notes_on_the_results": {"notes": ["In this calculation it is an insulator.", "All of one atom's couplings add up to: Fe +214 meV. In such a sum each counts as positive where it favours this order. The model fades them out between 7 and 14 Å, and each sum is of the faded ones, though the chief couplings are given whole. In the model, parallel spins lie 207 meV per spin above this order, with the structure held.", "In the model this order is stable against every small turn, so no spiral, canting or other order lies lower."]}, "run_times": {"this_property": ["r²SCAN single point (20 atoms, 72 k-points, spin-polarised, light settings): 8 s on 16 vCPUs (AMD EPYC).", "r²SCAN single point with exchange couplings (20 atoms, 96 k-points, spin-polarised): 4.9 min on 16 vCPUs (AMD EPYC).", "UppASD, classical Heisenberg Monte Carlo temperature scan with the model's ground state and spin waves (4 spins and 396 couplings per cell, supercells of some thousands of spins): 24 s on 16 vCPUs (AMD EPYC).", "Together these used 87 vCPU-minutes."]}}